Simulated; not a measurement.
{"material": "amorphous Si₀.₇Sc₀.₃O₁.₈₅ on 4H-SiC", "family": "amorphous insulators on GaN and silicon carbide", "design": {"channel": "4H-SiC", "host": "Si", "guest": "Sc", "share": 0.3, "nitrogen": 0}, "what": "one periodic stack of amorphous Si₀.₇Sc₀.₃O₁.₈₅ and 4H-SiC(0001), with two interfaces", "formula": "Sc12C120H24O86Si148", "method": "Quenched from the melt with the learned potential PET-MAD, and partly relaxed in r²SCAN with the channel's inner planes held. The barriers use this stack's line-up, HSE06 edges for the channel, and dielectric-dependent PBE0 edges for the vibrating glass. The channel is two mirrored halves, whose backs are capped with hydrogen and face each other across a gap.", "check_against_measurements": {"summary": "Barriers for holes were compared with 18 photoemission values from three groups, mostly of simple oxides on GaN. A change of insulator within one group's values was 0.63 eV off, against 1.03 eV for predicting no change, but among the metal oxides alone it was hardly better than predicting no change. Barriers for electrons failed the same check (1.6 eV off, no better than no change), and oxynitrides, the interface's own dipole and the other properties are unchecked.", "properties": {"barrier for holes": {"bar": "missed, with an error in a change of 0.63 eV, where 0.5 was allowed and predicting no change gives 1.03", "least_change_taken_as_resolved": "0.65 eV"}}, "failed": {"barrier for electrons": "an error in a change of 1.63 eV, against a bar of 0.50 and 1.60 for predicting no change"}}, "known_limit": "Against 12 measured cases on GaN and SiC, ten of this method's conduction edges were within about 0.8 eV, as often high as low. MgO's was about 3 eV too low, and that of an oxide of Al and Ti 1.5 eV too high. So a change in the barrier for electrons between insulators was no better than predicting none.", "caveats": ["By our own rule, a cell is partly crystallised if its cations' strongest Bragg peak is over half a perfect crystal's. Glassy ones have 0.15 to 0.4 of it, and some lie between.", "The hybrid's gaps of these glasses can miss those of real films by about 2 eV either way. Silica's is 9.9 eV against a measured 8.9 (Afanas'ev and Stesmans, 2000), and MgO's barriers on GaN are 2.3 eV for holes and 0.1 for electrons, against a measured 1.2 and 2.8 (Supardan and colleagues, 2019)."], "against_photoemission": "This very pair wasn't compared. In the check's SiO₂ on 4H-SiC, the insulator's conduction edge over the channel's valence edge is 0.13 eV above one group's measured value, and the barrier for holes is 0.88 eV above one group's measured value. This design may miss by another amount.", "quench_ps": 13.8, "partly_crystallised": false, "strongest_bragg_peak_of_the_cations": 0.198, "barriers_ev": {"electrons": 2.555, "holes": 2.562}, "r2scan_gap_at_one_k_point_ev": 2.669, "largest_force_left_ev_angstrom": 0.05, "structure_from_learned_potential": {"lattice_angstrom": [[9.228, 5.328, 0.0], [-9.228, 5.328, 0.0], [0.0, 0.0, 46.671]], "sites_fractional": [["Si", 0.9985, 0.4981, 0.5869], ["Si", 0.1668, 0.8343, 0.587], ["Si", 0.9992, 0.0011, 0.5871], ["Si", 0.1645, 0.3405, 0.5891], ["Si", 0.3339, 0.6732, 0.5859], ["Si", 0.3412, 0.1721, 0.5873], ["Si", 0.4955, 0.5056, 0.586], ["Si", 0.6684, 0.8335, 0.5853], ["Si", 0.4963, 0.9981, 0.5868], ["Si", 0.6691, 0.3352, 0.5863], ["Si", 0.8255, 0.6594, 0.5882], ["Si", 0.8297, 0.1596, 0.587], ["C", 0.1646, 0.667, 0.5735], ["C", 0.3321, 0.0015, 0.5732], ["C", 0.1694, 0.1716, 0.5763], ["C", 0.3274, 0.5025, 0.5732], ["C", 0.5015, 0.8352, 0.5729], ["C", 0.5032, 0.3391, 0.5736], ["C", 0.6665, 0.6667, 0.573], ["C", 0.8346, 0.9997, 0.572], ["C", 0.6646, 0.165, 0.5746], ["C", 0.8345, 0.5007, 0.5733], ["C", 0.9966, 0.8307, 0.5757], ["C", 0.9959, 0.3298, 0.5742], ["Si", 0.1661, 0.6665, 0.5331], ["Si", 0.3331, 0.0003, 0.5331], ["Si", 0.1672, 0.1681, 0.5341], ["Si", 0.3316, 0.5002, 0.533], ["Si", 0.5002, 0.8336, 0.5327], ["Si", 0.5006, 0.3344, 0.5332], ["Si", 0.667, 0.6666, 0.5329], ["Si", 0.8337, 0.0001, 0.5325], ["Si", 0.6662, 0.1662, 0.5334], ["Si", 0.8336, 0.5004, 0.533], ["Si", 0.9989, 0.8324, 0.5339], ["Si", 0.9994, 0.3324, 0.5334], ["C", 0.1667, 0.5, 0.5199], ["C", 0.3333, 0.8333, 0.5199], ["C", 0.1667, 1.0, 0.5199], ["C", 0.3333, 0.3333, 0.5199], ["C", 0.5, 0.6667, 0.5199], ["C", 0.5, 0.1667, 0.5199], ["C", 0.6667, 0.5, 0.5199], ["C", 0.8333, 0.8333, 0.5199], ["C", 0.6667, 1.0, 0.5199], ["C", 0.8333, 0.3333, 0.5199], ["C", 0.0, 0.6667, 0.5199], ["C", 0.0, 0.1667, 0.5199], ["Si", 0.1667, 0.5, 0.4793], ["Si", 0.3333, 0.8333, 0.4793], ["Si", 0.1667, 1.0, 0.4793], ["Si", 0.3333, 0.3333, 0.4793], ["Si", 0.5, 0.6667, 0.4793], ["Si", 0.5, 0.1667, 0.4793], ["Si", 0.6667, 0.5, 0.4793], ["Si", 0.8333, 0.8333, 0.4793], ["Si", 0.6667, 1.0, 0.4793], ["Si", 0.8333, 0.3333, 0.4793], ["Si", 0.0, 0.6667, 0.4793], ["Si", 0.0, 0.1667, 0.4793], ["C", 0.1667, 0.6667, 0.4658], ["C", 0.3333, 0.0, 0.4658], ["C", 0.1667, 0.1667, 0.4658], ["C", 0.3333, 0.5, 0.4658], ["C", 0.5, 0.8333, 0.4658], ["C", 0.5, 0.3333, 0.4658], ["C", 0.6667, 0.6667, 0.4658], ["C", 0.8333, 0.0, 0.4658], ["C", 0.6667, 0.1667, 0.4658], ["C", 0.8333, 0.5, 0.4658], ["C", 0.0, 0.8333, 0.4658], ["C", 0.0, 0.3333, 0.4658], ["Si", 0.1667, 0.6667, 0.4253], ["Si", 0.3333, 0.0, 0.4253], ["Si", 0.1667, 0.1667, 0.4253], ["Si", 0.3333, 0.5, 0.4253], ["Si", 0.5, 0.8333, 0.4253], ["Si", 0.5, 0.3333, 0.4253], ["Si", 0.6667, 0.6667, 0.4253], ["Si", 0.8333, 0.0, 0.4253], ["Si", 0.6667, 0.1667, 0.4253], ["Si", 0.8333, 0.5, 0.4253], ["Si", 0.0, 0.8333, 0.4253], ["Si", 0.0, 0.3333, 0.4253], ["C", 1.0, 0.5, 0.412], ["C", 0.1667, 0.8333, 0.412], ["C", 0.0, 0.0, 0.412], ["C", 0.1667, 0.3333, 0.412], ["C", 0.3333, 0.6667, 0.412], ["C", 0.3333, 0.1667, 0.412], ["C", 0.5, 0.5, 0.412], ["C", 0.6667, 0.8333, 0.412], ["C", 0.5, 1.0, 0.412], ["C", 0.6667, 0.3333, 0.412], ["C", 0.8333, 0.6667, 0.412], ["C", 0.8333, 0.1667, 0.412], ["Si", 1.0, 0.5, 0.3714], ["Si", 0.1667, 0.8333, 0.3714], ["Si", 0.0, 0.0, 0.3714], ["Si", 0.1667, 0.3333, 0.3714], ["Si", 0.3333, 0.6667, 0.3714], ["Si", 0.3333, 0.1667, 0.3714], ["Si", 0.5, 0.5, 0.3714], ["Si", 0.6667, 0.8333, 0.3714], ["Si", 0.5, 1.0, 0.3714], ["Si", 0.6667, 0.3333, 0.3714], ["Si", 0.8333, 0.6667, 0.3714], ["Si", 0.8333, 0.1667, 0.3714], ["C", 0.1667, 0.6667, 0.3579], ["C", 0.3333, 0.0, 0.3579], ["C", 0.1667, 0.1667, 0.3579], ["C", 0.3333, 0.5, 0.3579], ["C", 0.5, 0.8333, 0.3579], ["C", 0.5, 0.3333, 0.3579], ["C", 0.6667, 0.6667, 0.3579], ["C", 0.8333, 0.0, 0.3579], ["C", 0.6667, 0.1667, 0.3579], ["C", 0.8333, 0.5, 0.3579], ["C", 0.0, 0.8333, 0.3579], ["C", 0.0, 0.3333, 0.3579], ["H", 0.1667, 0.6667, 0.3349], ["H", 0.3333, 0.0, 0.3349], ["H", 0.1667, 0.1667, 0.3349], ["H", 0.3333, 0.5, 0.3349], ["H", 0.5, 0.8333, 0.3349], ["H", 0.5, 0.3333, 0.3349], ["H", 0.6667, 0.6667, 0.3349], ["H", 0.8333, 0.0, 0.3349], ["H", 0.6667, 0.1667, 0.3349], ["H", 0.8333, 0.5, 0.3349], ["H", 0.0, 0.8333, 0.3349], ["H", 0.0, 0.3333, 0.3349], ["Si", 0.0078, 0.5084, 0.9971], ["Si", 0.1717, 0.8452, 0.9985], ["Si", 0.0036, 0.0025, 0.9999], ["Si", 0.1693, 0.3381, 0.9976], ["Si", 0.3365, 0.6737, 0.9998], ["Si", 0.3425, 0.179, 0.9989], ["Si", 0.5022, 0.5052, 0.0021], ["Si", 0.6698, 0.8358, 0.0049], ["Si", 0.5091, 0.0033, 1.0], ["Si", 0.6706, 0.3375, 0.9986], ["Si", 0.8353, 0.6709, 0.0009], ["Si", 0.8372, 0.1696, 0.0006], ["C", 0.1701, 0.6756, 0.0126], ["C", 0.3421, 0.0081, 0.0118], ["C", 0.1705, 0.171, 0.0123], ["C", 0.3337, 0.5034, 0.0131], ["C", 0.5037, 0.837, 0.0147], ["C", 0.5062, 0.3404, 0.0139], ["C", 0.6697, 0.6699, 0.0155], ["C", 0.8381, 0.0035, 0.0143], ["C", 0.6712, 0.1711, 0.0134], ["C", 0.838, 0.5042, 0.0119], ["C", 0.0027, 0.8365, 0.0135], ["C", 0.0031, 0.3378, 0.0119], ["Si", 0.1667, 0.6683, 0.0532], ["Si", 0.335, 0.0013, 0.0532], ["Si", 0.1675, 0.1678, 0.0533], ["Si", 0.3324, 0.4999, 0.0537], ["Si", 0.4999, 0.8338, 0.0548], ["Si", 0.5009, 0.3341, 0.054], ["Si", 0.6671, 0.6668, 0.0553], ["Si", 0.8348, 0.001, 0.0547], ["Si", 0.6673, 0.1677, 0.0539], ["Si", 0.8345, 0.5006, 0.0532], ["Si", 0.0008, 0.8336, 0.0539], ["Si", 0.0008, 0.3345, 0.0531], ["C", 0.1667, 0.5, 0.0673], ["C", 0.3333, 0.8333, 0.0673], ["C", 0.1667, 1.0, 0.0673], ["C", 0.3333, 0.3333, 0.0673], ["C", 0.5, 0.6667, 0.0673], ["C", 0.5, 0.1667, 0.0673], ["C", 0.6667, 0.5, 0.0673], ["C", 0.8333, 0.8333, 0.0673], ["C", 0.6667, 1.0, 0.0673], ["C", 0.8333, 0.3333, 0.0673], ["C", 0.0, 0.6667, 0.0673], ["C", 0.0, 0.1667, 0.0673], ["Si", 0.1667, 0.5, 0.1079], ["Si", 0.3333, 0.8333, 0.1079], ["Si", 0.1667, 1.0, 0.1079], ["Si", 0.3333, 0.3333, 0.1079], ["Si", 0.5, 0.6667, 0.1079], ["Si", 0.5, 0.1667, 0.1079], ["Si", 0.6667, 0.5, 0.1079], ["Si", 0.8333, 0.8333, 0.1079], ["Si", 0.6667, 1.0, 0.1079], ["Si", 0.8333, 0.3333, 0.1079], ["Si", 0.0, 0.6667, 0.1079], ["Si", 0.0, 0.1667, 0.1079], ["C", 0.1667, 0.6667, 0.1214], ["C", 0.3333, 0.0, 0.1214], ["C", 0.1667, 0.1667, 0.1214], ["C", 0.3333, 0.5, 0.1214], ["C", 0.5, 0.8333, 0.1214], ["C", 0.5, 0.3333, 0.1214], ["C", 0.6667, 0.6667, 0.1214], ["C", 0.8333, 0.0, 0.1214], ["C", 0.6667, 0.1667, 0.1214], ["C", 0.8333, 0.5, 0.1214], ["C", 0.0, 0.8333, 0.1214], ["C", 0.0, 0.3333, 0.1214], ["Si", 0.1667, 0.6667, 0.1619], ["Si", 0.3333, 0.0, 0.1619], ["Si", 0.1667, 0.1667, 0.1619], ["Si", 0.3333, 0.5, 0.1619], ["Si", 0.5, 0.8333, 0.1619], ["Si", 0.5, 0.3333, 0.1619], ["Si", 0.6667, 0.6667, 0.1619], ["Si", 0.8333, 0.0, 0.1619], ["Si", 0.6667, 0.1667, 0.1619], ["Si", 0.8333, 0.5, 0.1619], ["Si", 0.0, 0.8333, 0.1619], ["Si", 0.0, 0.3333, 0.1619], ["C", 1.0, 0.5, 0.1752], ["C", 0.1667, 0.8333, 0.1752], ["C", 0.0, 0.0, 0.1752], ["C", 0.1667, 0.3333, 0.1752], ["C", 0.3333, 0.6667, 0.1752], ["C", 0.3333, 0.1667, 0.1752], ["C", 0.5, 0.5, 0.1752], ["C", 0.6667, 0.8333, 0.1752], ["C", 0.5, 1.0, 0.1752], ["C", 0.6667, 0.3333, 0.1752], ["C", 0.8333, 0.6667, 0.1752], ["C", 0.8333, 0.1667, 0.1752], ["Si", 1.0, 0.5, 0.2158], ["Si", 0.1667, 0.8333, 0.2158], ["Si", 0.0, 0.0, 0.2158], ["Si", 0.1667, 0.3333, 0.2158], ["Si", 0.3333, 0.6667, 0.2158], ["Si", 0.3333, 0.1667, 0.2158], ["Si", 0.5, 0.5, 0.2158], ["Si", 0.6667, 0.8333, 0.2158], ["Si", 0.5, 1.0, 0.2158], ["Si", 0.6667, 0.3333, 0.2158], ["Si", 0.8333, 0.6667, 0.2158], ["Si", 0.8333, 0.1667, 0.2158], ["C", 0.1667, 0.6667, 0.2293], ["C", 0.3333, 0.0, 0.2293], ["C", 0.1667, 0.1667, 0.2293], ["C", 0.3333, 0.5, 0.2293], ["C", 0.5, 0.8333, 0.2293], ["C", 0.5, 0.3333, 0.2293], ["C", 0.6667, 0.6667, 0.2293], ["C", 0.8333, 0.0, 0.2293], ["C", 0.6667, 0.1667, 0.2293], ["C", 0.8333, 0.5, 0.2293], ["C", 0.0, 0.8333, 0.2293], ["C", 0.0, 0.3333, 0.2293], ["H", 0.1667, 0.6667, 0.2522], ["H", 0.3333, 0.0, 0.2522], ["H", 0.1667, 0.1667, 0.2522], ["H", 0.3333, 0.5, 0.2522], ["H", 0.5, 0.8333, 0.2522], ["H", 0.5, 0.3333, 0.2522], ["H", 0.6667, 0.6667, 0.2522], ["H", 0.8333, 0.0, 0.2522], ["H", 0.6667, 0.1667, 0.2522], ["H", 0.8333, 0.5, 0.2522], ["H", 0.0, 0.8333, 0.2522], ["H", 0.0, 0.3333, 0.2522], ["O", 0.592, 0.7656, 0.8249], ["O", 0.818, 0.9529, 0.6686], ["Si", 0.6653, 0.6753, 0.9538], ["O", 0.6214, 0.0031, 0.6826], ["Si", 0.4648, 0.0543, 0.8232], ["O", 0.8098, 0.6818, 0.9659], ["O", 0.6682, 0.2091, 0.7188], ["Sc", 0.7385, 0.2201, 0.6775], ["O", 0.9091, 0.5898, 0.8951], ["O", 0.5447, 0.7184, 0.6758], ["O", 0.6106, 0.4077, 0.8207], ["O", 0.943, 0.2988, 0.6659], ["O", 0.1915, 0.3154, 0.8823], ["Si", 0.7585, 0.9978, 0.8869], ["O", 0.0676, 0.8931, 0.8134], ["Sc", 0.5568, 0.5602, 0.7045], ["O", 0.4257, 0.3517, 0.7207], ["O", 0.183, 0.725, 0.9096], ["O", 0.9873, 0.3913, 0.8868], ["Sc", 0.0926, 0.7042, 0.8014], ["O", 0.9781, 0.9989, 0.6221], ["Sc", 0.2, 0.5934, 0.9363], ["O", 0.5519, 0.8376, 0.7727], ["O", 0.2322, 0.1188, 0.8472], ["O", 0.1338, 0.4036, 0.7815], ["O", 0.6673, 0.3209, 0.7707], ["O", 0.4816, 0.0906, 0.9087], ["Si", 0.7777, 0.5337, 0.8272], ["O", 0.15, 0.1829, 0.7153], ["O", 0.7965, 0.6252, 0.6234], ["O", 0.9993, 0.9915, 0.9648], ["O", 0.3428, 0.5345, 0.9171], ["O", 0.524, 0.5346, 0.967], ["O", 0.3748, 0.1834, 0.6214], ["Si", 0.7519, 0.3429, 0.7413], ["O", 0.2982, 0.4248, 0.8247], ["O", 0.8134, 0.9796, 0.7969], ["O", 0.5134, 0.1558, 0.8521], ["O", 0.7636, 0.6614, 0.6899], ["O", 0.9109, 0.3659, 0.7484], ["Si", 0.8289, 0.9837, 0.6349], ["O", 0.0152, 0.9272, 0.7477], ["Sc", 0.4419, 0.0143, 0.7042], ["Si", 0.0552, 0.7487, 0.8981], ["O", 0.1727, 0.3447, 0.9627], ["O", 0.1872, 0.8361, 0.622], ["O", 0.5402, 0.9936, 0.9648], ["Sc", 0.3446, 0.3267, 0.8536], ["O", 0.0279, 0.6623, 0.7011], ["Si", 0.8651, 0.4384, 0.8806], ["O", 0.4721, 0.6111, 0.7386], ["Si", 0.173, 0.9505, 0.8416], ["O", 0.7311, 0.8488, 0.8735], ["Si", 0.6496, 0.7143, 0.8518], ["Si", 0.0972, 0.9524, 0.9429], ["O", 0.6634, 0.3277, 0.9641], ["Sc", 0.5123, 0.248, 0.9347], ["Si", 0.4869, 0.5449, 0.9046], ["Si", 0.0794, 0.4783, 0.7559], ["O", 0.9964, 0.4874, 0.6218], ["O", 0.8813, 0.5982, 0.8004], ["Sc", 0.0013, 0.9957, 0.7859], ["O", 0.4433, 0.1507, 0.799], ["Sc", 0.3854, 0.5719, 0.65], ["O", 0.5567, 0.4146, 0.6574], ["Si", 0.1557, 0.4358, 0.8173], ["O", 0.172, 0.8821, 0.9641], ["Si", 0.7193, 0.4792, 0.6431], ["Si", 0.0616, 0.4211, 0.646], ["Si", 0.2948, 0.286, 0.6971], ["Si", 0.166, 0.0669, 0.738], ["Si", 0.5232, 0.7825, 0.7403], ["O", 0.6386, 0.6641, 0.92], ["O", 0.6866, 0.8462, 0.6201], ["O", 0.2978, 0.1879, 0.6713], ["O", 0.1934, 0.1663, 0.7676], ["O", 0.6757, 0.858, 0.7213], ["O", 0.3605, 0.2077, 0.9646], ["O", 0.1612, 0.3722, 0.6244], ["O", 0.7603, 0.6589, 0.8438], ["O", 0.8137, 0.4673, 0.6695], ["O", 0.8206, 0.1327, 0.9657], ["Sc", 0.3133, 0.3901, 0.7557], ["O", 0.7088, 0.312, 0.893], ["O", 0.579, 0.0044, 0.8142], ["O", 0.028, 0.5197, 0.9629], ["O", 0.9253, 0.1189, 0.8829], ["O", 0.0287, 0.3008, 0.8367], ["O", 0.3373, 0.441, 0.6829], ["O", 0.9986, 0.8263, 0.9205], ["O", 0.4559, 0.377, 0.9085], ["O", 0.4669, 0.4014, 0.7774], ["O", 0.7047, 0.9713, 0.92], ["O", 0.6618, 0.0555, 0.872], ["Si", 0.3301, 0.8454, 0.6372], ["O", 0.3245, 0.8483, 0.6713], ["Si", 0.6664, 0.881, 0.687], ["O", 0.8442, 0.4552, 0.8471], ["Si", 0.6423, 0.9018, 0.8023], ["O", 0.3021, 0.9168, 0.8294], ["O", 0.4744, 0.9784, 0.6217], ["O", 0.6712, 0.8327, 0.9668], ["O", 0.7681, 0.4864, 0.7253], ["O", 0.0954, 0.8386, 0.8678], ["Si", 0.0332, 0.2817, 0.8712], ["Sc", 0.2433, 0.2937, 0.9276], ["Sc", 0.2087, 0.6604, 0.7029], ["O", 0.3461, 0.6915, 0.9658], ["O", 0.4806, 0.5261, 0.6194], ["O", 0.8214, 0.1264, 0.622], ["O", 0.115, 0.6391, 0.7638], ["O", 0.4083, 0.8203, 0.7243], ["O", 0.1851, 0.5537, 0.6646], ["O", 0.514, 0.5769, 0.8698], ["Si", 0.5867, 0.1478, 0.8819], ["O", 0.1813, 0.4901, 0.7292], ["O", 0.2905, 0.0367, 0.7253], ["Si", 0.6817, 0.9911, 0.9527], ["O", 0.34, 0.7039, 0.6216], ["Si", 0.5439, 0.3208, 0.7905], ["Si", 0.4425, 0.2365, 0.6531], ["Si", 0.857, 0.5866, 0.6979], ["O", 0.1903, 0.0923, 0.9232], ["O", 0.1535, 0.5823, 0.8222], ["O", 0.6853, 0.3431, 0.6214], ["O", 0.5245, 0.1626, 0.6681]]}, "structure_after_r2scan": {"lattice_angstrom": [[9.228, 5.328, 0.0], [-9.228, 5.328, 0.0], [0.0, 0.0, 46.671]], "sites_fractional": [["Si", 0.9968, 0.495, 0.5871], ["Si", 0.1652, 0.8312, 0.5872], ["Si", 0.9974, 0.9978, 0.5875], ["Si", 0.1626, 0.3367, 0.5889], ["Si", 0.3323, 0.6696, 0.5859], ["Si", 0.3399, 0.169, 0.5875], ["Si", 0.4939, 0.5009, 0.5863], ["Si", 0.666, 0.8299, 0.5853], ["Si", 0.4941, 0.9947, 0.5871], ["Si", 0.667, 0.332, 0.5865], ["Si", 0.8235, 0.656, 0.5888], ["Si", 0.8273, 0.1559, 0.5873], ["C", 0.1631, 0.664, 0.5736], ["C", 0.3305, 0.9989, 0.5733], ["C", 0.168, 0.1684, 0.5765], ["C", 0.3266, 0.4996, 0.5734], ["C", 0.4999, 0.8324, 0.573], ["C", 0.5015, 0.3357, 0.5734], ["C", 0.6646, 0.6634, 0.5733], ["C", 0.8329, 0.9968, 0.5721], ["C", 0.6629, 0.1623, 0.5748], ["C", 0.833, 0.498, 0.5736], ["C", 0.9951, 0.8279, 0.576], ["C", 0.994, 0.3268, 0.5743], ["Si", 0.1658, 0.6659, 0.5332], ["Si", 0.3329, 0.9999, 0.5332], ["Si", 0.167, 0.1674, 0.5342], ["Si", 0.3315, 0.4998, 0.5331], ["Si", 0.5, 0.8332, 0.5328], ["Si", 0.5005, 0.334, 0.5332], ["Si", 0.6668, 0.666, 0.5331], ["Si", 0.8335, 0.9997, 0.5326], ["Si", 0.6659, 0.1656, 0.5336], ["Si", 0.8334, 0.5001, 0.5333], ["Si", 0.9985, 0.8317, 0.534], ["Si", 0.9989, 0.3318, 0.5336], ["C", 0.1667, 0.5, 0.5199], ["C", 0.3333, 0.8333, 0.5199], ["C", 0.1667, 1.0, 0.5199], ["C", 0.3333, 0.3333, 0.5199], ["C", 0.5, 0.6667, 0.5199], ["C", 0.5, 0.1667, 0.5199], ["C", 0.6667, 0.5, 0.5199], ["C", 0.8333, 0.8333, 0.5199], ["C", 0.6667, 1.0, 0.5199], ["C", 0.8333, 0.3333, 0.5199], ["C", 0.0, 0.6667, 0.5199], ["C", 0.0, 0.1667, 0.5199], ["Si", 0.1667, 0.5, 0.4793], ["Si", 0.3333, 0.8333, 0.4793], ["Si", 0.1667, 1.0, 0.4793], ["Si", 0.3333, 0.3333, 0.4793], ["Si", 0.5, 0.6667, 0.4793], ["Si", 0.5, 0.1667, 0.4793], ["Si", 0.6667, 0.5, 0.4793], ["Si", 0.8333, 0.8333, 0.4793], ["Si", 0.6667, 1.0, 0.4793], ["Si", 0.8333, 0.3333, 0.4793], ["Si", 0.0, 0.6667, 0.4793], ["Si", 0.0, 0.1667, 0.4793], ["C", 0.1667, 0.6667, 0.4658], ["C", 0.3333, 0.0, 0.4658], ["C", 0.1667, 0.1667, 0.4658], ["C", 0.3333, 0.5, 0.4658], ["C", 0.5, 0.8333, 0.4658], ["C", 0.5, 0.3333, 0.4658], ["C", 0.6667, 0.6667, 0.4658], ["C", 0.8333, 0.0, 0.4658], ["C", 0.6667, 0.1667, 0.4658], ["C", 0.8333, 0.5, 0.4658], ["C", 0.0, 0.8333, 0.4658], ["C", 0.0, 0.3333, 0.4658], ["Si", 0.1667, 0.6667, 0.4253], ["Si", 0.3333, 0.0, 0.4253], ["Si", 0.1667, 0.1667, 0.4253], ["Si", 0.3333, 0.5, 0.4253], ["Si", 0.5, 0.8333, 0.4253], ["Si", 0.5, 0.3333, 0.4253], ["Si", 0.6667, 0.6667, 0.4253], ["Si", 0.8333, 0.0, 0.4253], ["Si", 0.6667, 0.1667, 0.4253], ["Si", 0.8333, 0.5, 0.4253], ["Si", 0.0, 0.8333, 0.4253], ["Si", 0.0, 0.3333, 0.4253], ["C", 1.0, 0.5, 0.412], ["C", 0.1667, 0.8333, 0.412], ["C", 0.0, 0.0, 0.412], ["C", 0.1667, 0.3333, 0.412], ["C", 0.3333, 0.6667, 0.412], ["C", 0.3333, 0.1667, 0.412], ["C", 0.5, 0.5, 0.412], ["C", 0.6667, 0.8333, 0.412], ["C", 0.5, 1.0, 0.412], ["C", 0.6667, 0.3333, 0.412], ["C", 0.8333, 0.6667, 0.412], ["C", 0.8333, 0.1667, 0.412], ["Si", 1.0, 0.5, 0.3714], ["Si", 0.1667, 0.8333, 0.3714], ["Si", 0.0, 0.0, 0.3714], ["Si", 0.1667, 0.3333, 0.3714], ["Si", 0.3333, 0.6667, 0.3714], ["Si", 0.3333, 0.1667, 0.3714], ["Si", 0.5, 0.5, 0.3714], ["Si", 0.6667, 0.8333, 0.3714], ["Si", 0.5, 1.0, 0.3714], ["Si", 0.6667, 0.3333, 0.3714], ["Si", 0.8333, 0.6667, 0.3714], ["Si", 0.8333, 0.1667, 0.3714], ["C", 0.1667, 0.6667, 0.3579], ["C", 0.3333, 0.0, 0.3579], ["C", 0.1667, 0.1667, 0.3579], ["C", 0.3333, 0.5, 0.3579], ["C", 0.5, 0.8333, 0.3579], ["C", 0.5, 0.3333, 0.3579], ["C", 0.6667, 0.6667, 0.3579], ["C", 0.8333, 0.0, 0.3579], ["C", 0.6667, 0.1667, 0.3579], ["C", 0.8333, 0.5, 0.3579], ["C", 0.0, 0.8333, 0.3579], ["C", 0.0, 0.3333, 0.3579], ["H", 0.1667, 0.6667, 0.3349], ["H", 0.3333, 0.0, 0.3349], ["H", 0.1667, 0.1667, 0.3349], ["H", 0.3333, 0.5, 0.3349], ["H", 0.5, 0.8333, 0.3349], ["H", 0.5, 0.3333, 0.3349], ["H", 0.6667, 0.6667, 0.3349], ["H", 0.8333, 0.0, 0.3349], ["H", 0.6667, 0.1667, 0.3349], ["H", 0.8333, 0.5, 0.3349], ["H", 0.0, 0.8333, 0.3349], ["H", 0.0, 0.3333, 0.3349], ["Si", 0.0048, 0.5043, 0.9975], ["Si", 0.1693, 0.8404, 0.9987], ["Si", 0.0024, 0.9991, 0.9997], ["Si", 0.1667, 0.3351, 0.9982], ["Si", 0.3342, 0.6701, 0.9999], ["Si", 0.3397, 0.1766, 0.999], ["Si", 0.5001, 0.5021, 0.0024], ["Si", 0.6677, 0.8324, 0.0048], ["Si", 0.5069, 0.0001, 0.0], ["Si", 0.6679, 0.3336, 0.9987], ["Si", 0.8331, 0.6679, 0.001], ["Si", 0.8345, 0.1655, 0.0003], ["C", 0.1682, 0.6722, 0.0128], ["C", 0.3398, 0.0054, 0.0115], ["C", 0.1681, 0.1682, 0.0124], ["C", 0.332, 0.5008, 0.0133], ["C", 0.5017, 0.834, 0.0146], ["C", 0.5041, 0.3374, 0.0139], ["C", 0.6679, 0.6674, 0.0156], ["C", 0.8368, 0.0003, 0.014], ["C", 0.6695, 0.1681, 0.0134], ["C", 0.8354, 0.5012, 0.0119], ["C", 0.001, 0.8336, 0.0135], ["C", 0.0003, 0.3341, 0.0121], ["Si", 0.1664, 0.6677, 0.0532], ["Si", 0.3348, 0.001, 0.0531], ["Si", 0.167, 0.1671, 0.0533], ["Si", 0.3321, 0.4995, 0.0537], ["Si", 0.4995, 0.8333, 0.0546], ["Si", 0.5006, 0.3336, 0.054], ["Si", 0.6668, 0.6665, 0.0552], ["Si", 0.8347, 0.0005, 0.0544], ["Si", 0.6671, 0.1672, 0.0537], ["Si", 0.834, 0.5, 0.0531], ["Si", 0.0003, 0.8329, 0.0538], ["Si", 0.9999, 0.3335, 0.0531], ["C", 0.1667, 0.5, 0.0673], ["C", 0.3333, 0.8333, 0.0673], ["C", 0.1667, 1.0, 0.0673], ["C", 0.3333, 0.3333, 0.0673], ["C", 0.5, 0.6667, 0.0673], ["C", 0.5, 0.1667, 0.0673], ["C", 0.6667, 0.5, 0.0673], ["C", 0.8333, 0.8333, 0.0673], ["C", 0.6667, 1.0, 0.0673], ["C", 0.8333, 0.3333, 0.0673], ["C", 0.0, 0.6667, 0.0673], ["C", 0.0, 0.1667, 0.0673], ["Si", 0.1667, 0.5, 0.1079], ["Si", 0.3333, 0.8333, 0.1079], ["Si", 0.1667, 1.0, 0.1079], ["Si", 0.3333, 0.3333, 0.1079], ["Si", 0.5, 0.6667, 0.1079], ["Si", 0.5, 0.1667, 0.1079], ["Si", 0.6667, 0.5, 0.1079], ["Si", 0.8333, 0.8333, 0.1079], ["Si", 0.6667, 1.0, 0.1079], ["Si", 0.8333, 0.3333, 0.1079], ["Si", 0.0, 0.6667, 0.1079], ["Si", 0.0, 0.1667, 0.1079], ["C", 0.1667, 0.6667, 0.1214], ["C", 0.3333, 0.0, 0.1214], ["C", 0.1667, 0.1667, 0.1214], ["C", 0.3333, 0.5, 0.1214], ["C", 0.5, 0.8333, 0.1214], ["C", 0.5, 0.3333, 0.1214], ["C", 0.6667, 0.6667, 0.1214], ["C", 0.8333, 0.0, 0.1214], ["C", 0.6667, 0.1667, 0.1214], ["C", 0.8333, 0.5, 0.1214], ["C", 0.0, 0.8333, 0.1214], ["C", 0.0, 0.3333, 0.1214], ["Si", 0.1667, 0.6667, 0.1619], ["Si", 0.3333, 0.0, 0.1619], ["Si", 0.1667, 0.1667, 0.1619], ["Si", 0.3333, 0.5, 0.1619], ["Si", 0.5, 0.8333, 0.1619], ["Si", 0.5, 0.3333, 0.1619], ["Si", 0.6667, 0.6667, 0.1619], ["Si", 0.8333, 0.0, 0.1619], ["Si", 0.6667, 0.1667, 0.1619], ["Si", 0.8333, 0.5, 0.1619], ["Si", 0.0, 0.8333, 0.1619], ["Si", 0.0, 0.3333, 0.1619], ["C", 1.0, 0.5, 0.1752], ["C", 0.1667, 0.8333, 0.1752], ["C", 0.0, 0.0, 0.1752], ["C", 0.1667, 0.3333, 0.1752], ["C", 0.3333, 0.6667, 0.1752], ["C", 0.3333, 0.1667, 0.1752], ["C", 0.5, 0.5, 0.1752], ["C", 0.6667, 0.8333, 0.1752], ["C", 0.5, 1.0, 0.1752], ["C", 0.6667, 0.3333, 0.1752], ["C", 0.8333, 0.6667, 0.1752], ["C", 0.8333, 0.1667, 0.1752], ["Si", 1.0, 0.5, 0.2158], ["Si", 0.1667, 0.8333, 0.2158], ["Si", 0.0, 0.0, 0.2158], ["Si", 0.1667, 0.3333, 0.2158], ["Si", 0.3333, 0.6667, 0.2158], ["Si", 0.3333, 0.1667, 0.2158], ["Si", 0.5, 0.5, 0.2158], ["Si", 0.6667, 0.8333, 0.2158], ["Si", 0.5, 1.0, 0.2158], ["Si", 0.6667, 0.3333, 0.2158], ["Si", 0.8333, 0.6667, 0.2158], ["Si", 0.8333, 0.1667, 0.2158], ["C", 0.1667, 0.6667, 0.2293], ["C", 0.3333, 0.0, 0.2293], ["C", 0.1667, 0.1667, 0.2293], ["C", 0.3333, 0.5, 0.2293], ["C", 0.5, 0.8333, 0.2293], ["C", 0.5, 0.3333, 0.2293], ["C", 0.6667, 0.6667, 0.2293], ["C", 0.8333, 0.0, 0.2293], ["C", 0.6667, 0.1667, 0.2293], ["C", 0.8333, 0.5, 0.2293], ["C", 0.0, 0.8333, 0.2293], ["C", 0.0, 0.3333, 0.2293], ["H", 0.1667, 0.6667, 0.2522], ["H", 0.3333, 0.0, 0.2522], ["H", 0.1667, 0.1667, 0.2522], ["H", 0.3333, 0.5, 0.2522], ["H", 0.5, 0.8333, 0.2522], ["H", 0.5, 0.3333, 0.2522], ["H", 0.6667, 0.6667, 0.2522], ["H", 0.8333, 0.0, 0.2522], ["H", 0.6667, 0.1667, 0.2522], ["H", 0.8333, 0.5, 0.2522], ["H", 0.0, 0.8333, 0.2522], ["H", 0.0, 0.3333, 0.2522], ["O", 0.576, 0.7372, 0.8243], ["O", 0.8117, 0.9398, 0.6687], ["Si", 0.661, 0.6678, 0.9537], ["O", 0.6088, 0.9823, 0.6807], ["Si", 0.4492, 0.0286, 0.824], ["O", 0.806, 0.6767, 0.966], ["O", 0.6675, 0.1833, 0.7186], ["Sc", 0.731, 0.2002, 0.6767], ["O", 0.8955, 0.5655, 0.8979], ["O", 0.538, 0.6991, 0.6759], ["O", 0.6071, 0.3804, 0.8205], ["O", 0.9379, 0.2886, 0.6657], ["O", 0.1792, 0.2944, 0.8843], ["Si", 0.7471, 0.9771, 0.8865], ["O", 0.0544, 0.8717, 0.8133], ["Sc", 0.5442, 0.5365, 0.7037], ["O", 0.4076, 0.3297, 0.7207], ["O", 0.1715, 0.7038, 0.9099], ["O", 0.9689, 0.362, 0.8883], ["Sc", 0.0882, 0.6824, 0.8027], ["O", 0.9745, 0.9939, 0.6224], ["Sc", 0.1931, 0.5759, 0.9372], ["O", 0.5395, 0.8159, 0.7726], ["O", 0.2131, 0.0906, 0.8491], ["O", 0.1321, 0.3831, 0.7828], ["O", 0.6514, 0.2858, 0.77], ["O", 0.4709, 0.0678, 0.9097], ["Si", 0.7699, 0.5108, 0.8279], ["O", 0.1318, 0.1532, 0.7135], ["O", 0.7935, 0.6196, 0.6241], ["O", 0.0008, 0.9866, 0.9645], ["O", 0.3374, 0.5167, 0.9182], ["O", 0.5205, 0.5296, 0.9674], ["O", 0.3758, 0.1797, 0.6214], ["Si", 0.7469, 0.3138, 0.7419], ["O", 0.2905, 0.3977, 0.8267], ["O", 0.7991, 0.9549, 0.7976], ["O", 0.496, 0.1303, 0.8529], ["O", 0.7559, 0.6418, 0.6933], ["O", 0.903, 0.3366, 0.7517], ["Si", 0.8242, 0.9759, 0.6351], ["O", 0.0031, 0.9041, 0.7476], ["Sc", 0.4319, 0.9949, 0.7034], ["Si", 0.0421, 0.7256, 0.8988], ["O", 0.167, 0.3395, 0.9632], ["O", 0.1848, 0.8302, 0.6221], ["O", 0.5372, 0.9895, 0.9647], ["Sc", 0.3293, 0.2975, 0.8565], ["O", 0.0221, 0.6445, 0.7029], ["Si", 0.852, 0.416, 0.8823], ["O", 0.4664, 0.5932, 0.7381], ["Si", 0.1544, 0.9239, 0.8422], ["O", 0.7136, 0.8264, 0.873], ["Si", 0.6354, 0.6898, 0.8515], ["Si", 0.0936, 0.9397, 0.9426], ["O", 0.6565, 0.3192, 0.9642], ["Sc", 0.5066, 0.2308, 0.9349], ["Si", 0.4803, 0.5278, 0.905], ["Si", 0.0724, 0.4535, 0.7573], ["O", 0.9931, 0.4822, 0.6221], ["O", 0.877, 0.5751, 0.8016], ["Sc", 0.9882, 0.9737, 0.7855], ["O", 0.4288, 0.1257, 0.7998], ["Sc", 0.3755, 0.5553, 0.6497], ["O", 0.5541, 0.4058, 0.659], ["Si", 0.1512, 0.4133, 0.8187], ["O", 0.168, 0.8717, 0.9641], ["Si", 0.7168, 0.4729, 0.6437], ["Si", 0.0557, 0.4123, 0.6458], ["Si", 0.2781, 0.2647, 0.6967], ["Si", 0.1524, 0.0433, 0.7369], ["Si", 0.515, 0.7639, 0.7399], ["O", 0.6322, 0.6501, 0.92], ["O", 0.683, 0.839, 0.6202], ["O", 0.2921, 0.1723, 0.671], ["O", 0.1817, 0.1452, 0.7662], ["O", 0.667, 0.8472, 0.7211], ["O", 0.3546, 0.207, 0.9644], ["O", 0.1577, 0.3659, 0.6244], ["O", 0.746, 0.6336, 0.8439], ["O", 0.8105, 0.4573, 0.6698], ["O", 0.8161, 0.1256, 0.9654], ["Sc", 0.3071, 0.3697, 0.7568], ["O", 0.6921, 0.2913, 0.8939], ["O", 0.5615, 0.9759, 0.8152], ["O", 0.0225, 0.5121, 0.9634], ["O", 0.9153, 0.0927, 0.8824], ["O", 0.0209, 0.2799, 0.8378], ["O", 0.3234, 0.4204, 0.6823], ["O", 0.9929, 0.8127, 0.9205], ["O", 0.4495, 0.3598, 0.9087], ["O", 0.461, 0.3784, 0.7778], ["O", 0.6982, 0.9576, 0.92], ["O", 0.6539, 0.04, 0.8721], ["Si", 0.3265, 0.8369, 0.6372], ["O", 0.3174, 0.8351, 0.6712], ["Si", 0.6575, 0.8638, 0.6865], ["O", 0.8367, 0.437, 0.8489], ["Si", 0.6273, 0.8765, 0.8025], ["O", 0.286, 0.8922, 0.8304], ["O", 0.4707, 0.9709, 0.622], ["O", 0.6668, 0.8259, 0.9666], ["O", 0.7676, 0.4586, 0.7261], ["O", 0.0744, 0.8051, 0.8673], ["Si", 0.0217, 0.2588, 0.8723], ["Sc", 0.2394, 0.2775, 0.93], ["Sc", 0.2007, 0.6393, 0.7039], ["O", 0.341, 0.6841, 0.9658], ["O", 0.4774, 0.5125, 0.62], ["O", 0.8151, 0.1183, 0.6224], ["O", 0.1084, 0.6143, 0.7653], ["O", 0.3983, 0.7999, 0.7242], ["O", 0.1791, 0.5416, 0.6649], ["O", 0.5019, 0.5556, 0.8702], ["Si", 0.5733, 0.126, 0.8825], ["O", 0.1709, 0.4664, 0.7299], ["O", 0.279, 0.0144, 0.7247], ["Si", 0.677, 0.9843, 0.9523], ["O", 0.3368, 0.6952, 0.6219], ["Si", 0.5352, 0.2943, 0.7907], ["Si", 0.4395, 0.2276, 0.6534], ["Si", 0.8511, 0.5667, 0.6994], ["O", 0.1911, 0.078, 0.9228], ["O", 0.15, 0.5605, 0.8236], ["O", 0.6809, 0.3383, 0.6217], ["O", 0.5203, 0.1528, 0.6686]]}, "definitions": "The barrier for holes is the channel's valence edge less the insulator's, and that for electrons is the insulator's conduction edge less the channel's. By our own rule, the glass's valence edge passes over one filled level for every 20 anions, which in oxides usually puts it 0.2 to 0.7 eV under the highest, and with nitrogen can put it further. Its conduction edge passes over up to as many empty levels that are spread over fewer than ten atoms.", "run_times": ["r²SCAN and HSE06 on the channel's crystal (8 atoms): 8 s on 16 vCPUs (Intel Xeon).", "melt, quench and vibrations of the glass with PET-MAD, 6 runs (114 atoms): 978 to 2,525 s each on 4 vCPUs (AMD EPYC, Intel Xeon).", "r²SCAN relaxation of the glass in the DFT code, 6 runs (114 atoms): 125 to 663 s each on 16 vCPUs (AMD EPYC, Intel Xeon).", "levels of the glass in the DFT code, once with HSE06 and twice with dielectric-dependent PBE0, 6 runs (114 atoms): 268 to 544 s each on 16 vCPUs (AMD EPYC, Intel Xeon).", "melt and quench of the insulator on the channel with PET-MAD, 10 runs (294 atoms): 718 to 2,287 s each on 16 vCPUs (AMD EPYC, Intel Xeon).", "r²SCAN relaxation of the stack in the DFT code, 10 runs (390 atoms): 190 to 456 s each on 16 vCPUs (AMD EPYC, Intel Xeon)."]}